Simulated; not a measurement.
{"formula": "Sc6As3PS2", "space_group": "C2/m", "property": "plasma frequency and Fermi velocity", "method": {"name": "r²SCAN", "program": "The DFT code and BoltzTraP2 26.3.1", "known_error": "In our tests on 28 metals, its plasma frequencies missed the measured ones by 13% in the median and were mostly too high, most of all in the magnets Fe and FeSn, at 1.7 and 2.6 times the measured."}, "notes": ["BoltzTraP2 interpolated the bands from 614 irreducible k-points. The sums over the Fermi surface are at 300 K, without spin–orbit coupling. The plasma frequency is Drude's, unscreened. All electrons are taken to have one mean free path λ, which isn't calculated. Correlations that make electrons heavier are left out."], "values": {"plasma_frequency_eV": 4.21, "rms_fermi_velocity_1e5_m_per_s": 6.83, "resistivity_times_mean_free_path_1e-16_ohm_m2": 19.5, "lowest_plasma_frequency_eV": 4.15, "highest_plasma_frequency_eV": 4.25, "resistivity_times_mean_free_path_along_best_axis_1e-16_ohm_m2": 18.8, "resistivity_times_mean_free_path_along_worst_axis_1e-16_ohm_m2": 20.3}, "structure": {"cell": {"a": 16.541, "b": 3.793, "c": 7.586, "beta": 103.28}, "sites": [["Sc", "4i", 0.1638, 0, 0.582], ["Sc", "4i", 0.1659, 0, 0.0836], ["Sc", "4i", 0.4999, 0, 0.2565], ["As", "2a", 0, 0, 0], ["As", "4i", 0.3321, 0, 0.667], ["P", "2c", 0, 0, 0.5], ["S", "4i", 0.3324, 0, 0.1644]], "relaxed_in": "r²SCAN", "starting_structure": "a calculated one from the Alexandria database"}, "ground_state": {"method": "r²SCAN", "program": "dft", "energy_above_hull_meV_per_atom": 8, "magnetic_order": "none"}, "notes_on_the_results": {"notes": ["The plasma frequency is 4.25 eV at 12° from the normal to the bc plane, 4.24 along b and 4.15 at 12° from c, with a root mean square of 4.21. On their own k-mesh, these sums have 0.28 states per eV and atom at the Fermi level.", "The resistivity times λ is 18.8 × 10⁻¹⁶ Ω m² along b, 19.5 at 26° from the normal to the ab plane and 20.3 at 4° from [10−1], with a harmonic mean of 19.5."]}, "run_times": {"this_property": ["r²SCAN single point with band energies, 5 runs (12 atoms, 240 k-points): from 14 s (bands at 86 k-points) to 24 s (bands at 614 k-points) on 16 vCPUs (AMD EPYC), summing to 90 s.", "BoltzTraP2, band interpolation and Boltzmann transport, 3 runs (12 atoms, 5 bands): from 5 s (86 irreducible k-points) to 5 s (614 irreducible k-points) on 4 vCPUs (AMD EPYC), summing to 15 s.", "Together these used 25 vCPU-minutes."]}}